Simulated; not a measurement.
{"material": "TiAl₂ on β-Ga₂O₃(001)", "family": "contacts to zinc oxide and gallium oxide", "design": {"semiconductor": "beta-Ga2O3", "face": "(001)", "contact": "TiAl2"}, "name": "TiAl₂ on β-Ga₂O₃(001)", "semiconductor": "beta-Ga2O3", "semiconductor_face": "(001)", "contact": "TiAl2", "contact_structure": "relaxed from COD 1528043", "contact_space_group": "Cmmm", "spin": "none, so any magnetic order is left out", "terminating_element": null, "segregated_element": null, "method": "Periodic cells of alternating semiconductor and contact, each with two interfaces and its own orientation of the contact, which takes the strain. The learned potential PET-MAD chose each cell's endings and arrangement. The DFT code then relaxed all but the semiconductor's middle in r²SCAN (PAW, 480 eV). A barrier joins r²SCAN's Fermi level to the bulk's HSE06 band edges through the electrostatic potential in that middle. It and the interface energy are means of the cell's two interfaces. The interface energy is against the bulk semiconductor and the strained contact, whose strain energy is the learned potential's, at the chemical potentials given, which are in the middle of any range that is left free, and against the pure element for any added atoms. That with no reservoir has each cell at the potentials that favour it least, of those that the two crystals allow. A relaxation has settled once its forces are under 0.12 eV/Å and the next step promises under 0.03 eV, or once they are under 0.35 eV/Å and two steps have gained under 0.03 eV.", "check_against_measurements": {"summary": "This method failed its comparison with measurements on such contacts. Against published electron barriers of 28 contacts on ZnO and β-Ga₂O₃, it was 0.57 eV off (root mean square), and 0.28 eV too low on average. The difference between two contacts was 0.75 eV off, which is worse than the 0.25 eV of predicting none, as it makes barriers vary with the metal far more than measured ones do. Compounds and interface energies are unchecked. That comparison came before the search was made to favour stoichiometric faces, and a rerun of most of its cases was still worse than predicting none. The calculated gaps of ZnO and β-Ga₂O₃ are only 2.50 and 4.19 eV, against a measured 3.35 (as quoted in Allen's thesis, University of Canterbury, 2008) and 4.88 (as quoted by Mock et al., Physical Review B 96, 245205, 2017), so hole barriers are probably too low. So these values are this method's, and aren't known to be a real contact's.", "properties": {}}, "notes": ["every interface is clean and at 0 K; the search lets the outer 3 to 4 Å of each crystal mix, which for a reactive metal can take up most or all of the contact, as that may be only 11 Å thick", "the search is short and can miss the lowest arrangement, and the barriers have no image lowering or band bending", "the k-mesh is shifted to leave out the zone's centre, so states at a band's very edge aren't sampled; a negative barrier means that the Fermi level lies in the band, and its size is rough", "in choosing the cells, any more or less O than a stoichiometric face has was priced at whichever end of the semiconductor's range of chemical potentials favours it least"], "caution": "Some of these results are doubtful; see the notes after them.", "electron_barrier_eV": -0.02, "hole_barrier_eV": 4.2, "hse06_band_gap_eV": 4.19, "interface_energy_J_per_m2": -1.85, "interface_energy_with_no_reservoir_J_per_m2": 0.37, "values_are": "means over the cells", "cells_without_a_result": 0, "barrier_standard_error_eV": 0.14, "barrier_standard_error_is": "from the 0.27 eV by which such a contact's cells usually scatter", "chemical_potentials_against_the_elements_eV": {"Ga": -2.61, "O": -1.74, "Ti": -0.71, "Al": -0.36}, "cells": [{"contact_face": "(021)", "contact_strains_percent": [2.0, -3.3], "area_angstrom2": 55.9, "formula": "Al35Ga49O80Ti16", "electron_barrier_eV": 0.08, "hole_barrier_eV": 4.11, "interface_energy_J_per_m2": -1.54, "rough_electron_barriers_at_the_semiconductors_upper_and_lower_faces_from_the_field_in_its_middle_eV": [0.34, -0.18], "k_mesh": [4, 4, 1], "largest_force_eV_per_angstrom": 0.075, "relaxation_settled": true, "thickest_mixed_layer_angstrom": 1.1, "contact_atoms": 51, "contact_atoms_over_3.6_angstrom_from_the_semiconductors": 29, "structure_from_the_learned_potential": {"lattice_angstrom": [[4.557, 6.128, 0.0], [-4.557, 6.128, 0.0], [0.772, 0.247, 38.747]], "species": ["Ti", "Ti", "Al", "Al", "Ti", "Ti", "Al", "Al", "O", "Al", "Al", "Al", "O", "O", "O", "O", "O", "O", "Ga", "O", "Ga", "O", "Ga", "O", "Ga", "Ga", "Ga", "O", "O", "O", "O", "O", "O", "Ga", "Ga", "Ga", "O", "O", "O", "Ga", "Ga", "Ga", "O", "O", "O", "O", "O", "O", "Ga", "Ga", "Ga", "O", "O", "O", "Ga", "Ga", "Ga", "O", "O", "O", "O", "O", "O", "Ga", "Ga", "Ga", "O", "O", "O", "Ga", "Ga", "Ga", "O", "O", "O", "O", "O", "O", "Ga", "Ga", "Ga", "O", "O", "O", "Ga", "Ga", "Ga", "O", "O", "O", "O", "O", "O", "Ga", "Ga", "Ga", "O", "O", "O", "Ga", "Ga", "Ga", "O", "O", "O", "O", "O", "O", "Ga", "Ga", "Ga", "O", "O", "O", "Ga", "Ga", "Ga", "O", "O", "O", "O", "O", "O", "Ga", "Ga", "Ga", "O", "O", "O", "Ga", "Ga", "Ga", "O", "O", "O", "O", "O", "Al", "Al", "Al", "Ga", "O", "O", "Al", "Ti", "Ti", "Al", "Al", "Ti", "Ti", "Al", "Al", "Al", "Al", "Al", "Al", "Ti", "Ti", "Al", "Al", "Ti", "Ti", "Al", "Al", "Al", "Al", "Al", "Al", "Ti", "Ti", "Al", "Al", "Ti", "Ti", "Al", "Al", "Al", "Al", "Al", "Al"], "cartesian_positions_angstrom": [[-0.74, 9.33, -15.094], [-2.964, 6.296, -14.879], [1.729, 4.965, -14.333], [-0.622, 1.788, -14.205], [-0.263, 6.779, -13.808], [1.406, 9.235, -13.268], [-0.384, 11.355, -13.401], [-2.48, 8.522, -13.132], [-0.598, 8.551, -13.106], [2.308, 6.806, -12.424], [-2.644, 5.628, -12.174], [0.107, 4.801, -12.081], [0.414, 10.535, -11.901], [1.348, 3.508, -11.844], [-1.575, 4.126, -11.788], [2.923, 6.308, -10.788], [0.033, 5.985, -10.712], [-2.975, 6.415, -10.644], [0.003, 9.607, -10.279], [1.442, 8.462, -10.114], [-1.584, 3.327, -10.046], [-1.407, 8.474, -10.033], [1.532, 3.185, -9.991], [-0.078, 2.324, -9.843], [-0.046, 0.439, -9.569], [1.494, 6.528, -9.515], [-1.469, 6.578, -9.479], [-0.016, 10.858, -8.919], [1.536, 4.622, -8.831], [-1.544, 4.683, -8.804], [3.002, 6.739, -8.156], [0.017, 6.739, -8.157], [-3.026, 6.769, -8.12], [3.03, 4.842, -7.422], [-3.034, 4.878, -7.411], [-0.002, 4.828, -7.384], [1.523, 9.062, -7.229], [-1.52, 9.048, -7.199], [-0.004, 2.922, -7.134], [3.028, 8.065, -6.807], [0.008, 8.092, -6.816], [-3.036, 8.07, -6.78], [-1.516, 5.219, -6.268], [-0.006, 11.316, -6.295], [1.52, 5.206, -6.278], [3.033, 7.606, -5.053], [0.003, 7.623, -5.062], [-3.037, 7.601, -5.034], [-1.519, 4.751, -4.484], [0.0, 10.878, -4.484], [1.519, 4.751, -4.484], [-1.519, 9.885, -4.196], [0.0, 3.757, -4.196], [1.519, 9.885, -4.196], [-1.519, 7.976, -3.866], [0.0, 1.848, -3.866], [1.519, 7.976, -3.866], [-1.519, 6.085, -3.178], [0.0, 12.213, -3.178], [1.519, 6.085, -3.178], [3.038, 8.141, -2.462], [0.0, 8.141, -2.462], [-3.038, 8.141, -2.462], [3.038, 6.251, -1.775], [0.0, 6.251, -1.775], [-3.038, 6.251, -1.775], [3.038, 4.341, -1.445], [0.0, 4.341, -1.445], [-3.038, 4.341, -1.445], [-1.519, 3.348, -1.156], [0.0, 9.476, -1.156], [1.519, 3.348, -1.156], [-1.519, 6.604, -0.616], [0.0, 0.476, -0.616], [1.519, 6.604, -0.616], [-1.519, 2.88, 0.616], [0.0, 9.008, 0.616], [1.519, 2.88, 0.616], [-1.519, 6.136, 1.156], [0.0, 0.008, 1.156], [1.519, 6.136, 1.156], [3.038, 5.143, 1.445], [0.0, 5.143, 1.445], [-3.038, 5.143, 1.445], [-1.519, 9.361, 1.775], [0.0, 3.233, 1.775], [1.519, 9.361, 1.775], [-1.519, 7.471, 2.462], [0.0, 1.343, 2.462], [1.519, 7.471, 2.462], [-1.519, 3.399, 3.178], [0.0, 9.527, 3.178], [1.519, 3.399, 3.178], [3.038, 7.636, 3.866], [0.0, 7.636, 3.866], [-3.038, 7.636, 3.866], [3.038, 5.727, 4.196], [0.0, 5.727, 4.196], [-3.038, 5.727, 4.196], [-1.519, 4.734, 4.484], [0.0, 10.861, 4.484], [1.519, 4.734, 4.484], [-1.52, 7.997, 5.055], [0.0, 1.874, 5.041], [1.521, 8.015, 5.028], [-1.515, 4.279, 6.272], [-0.002, 10.407, 6.28], [1.516, 4.272, 6.272], [1.523, 7.549, 6.778], [0.004, 1.397, 6.794], [-1.52, 7.526, 6.819], [0.012, 6.559, 7.148], [3.035, 6.549, 7.14], [-3.041, 6.543, 7.172], [3.03, 4.636, 7.397], [-0.002, 4.645, 7.409], [-3.029, 4.624, 7.415], [1.522, 8.864, 8.105], [0.017, 2.734, 8.117], [-1.539, 8.872, 8.156], [1.505, 4.809, 8.842], [-1.495, 4.795, 8.849], [-0.012, 10.903, 8.861], [-1.488, 2.916, 9.461], [1.525, 2.894, 9.5], [-0.037, 9.053, 9.535], [3.07, 7.143, 9.879], [-0.069, 7.184, 9.906], [-3.036, 7.112, 9.976], [1.481, 6.249, 9.992], [0.008, 12.241, 10.121], [-1.515, 6.053, 10.271], [1.536, 9.323, 10.627], [0.045, 3.14, 10.727], [-1.586, 9.447, 10.795], [1.554, 5.756, 11.817], [-0.216, 11.537, 11.898], [2.779, 4.494, 12.123], [0.297, 2.442, 12.322], [1.761, 9.289, 12.333], [-1.604, 5.505, 12.61], [-1.41, 2.103, 12.814], [0.375, 8.32, 13.013], [0.641, 6.517, 13.195], [-3.935, 5.556, 13.65], [-1.674, 8.315, 13.655], [3.134, 7.256, 14.376], [0.862, 4.012, 14.404], [0.894, 8.842, 15.065], [-1.264, 5.789, 15.09], [-1.226, 10.62, 15.393], [-3.518, 7.564, 15.548], [1.168, 6.297, 15.976], [-1.209, 3.261, 16.093], [-1.149, 8.121, 16.564], [-3.421, 5.036, 16.55], [1.228, 3.796, 17.092], [3.503, 6.834, 17.133], [-0.876, 5.474, 17.748], [1.374, 8.506, 17.752], [-3.005, 7.151, 18.333], [-0.73, 10.217, 18.323], [-0.671, 2.828, 18.876], [1.614, 5.886, 18.898], [-0.618, 7.676, 19.407], [-2.892, 4.625, 19.406], [1.716, 3.356, 19.906], [3.998, 6.422, 19.926], [-0.5, 5.132, 20.483], [1.778, 8.222, 20.468], [-2.6, 6.864, 21.088], [-0.366, 9.9, 21.038], [-0.143, 2.425, 21.681], [2.091, 5.45, 21.71], [-2.383, 4.214, 22.234], [-0.115, 7.231, 22.226], [-2.393, 9.086, 22.856], [-0.028, 12.144, 22.692], [-0.07, 4.694, 23.438], [2.333, 7.819, 23.203]]}, "structure_relaxed_in_r2scan": {"lattice_angstrom": [[4.557, 6.128, 0.0], [-4.557, 6.128, 0.0], [0.74, 0.251, 38.784]], "species": ["Ti", "Ti", "Al", "Al", "Ti", "Ti", "Al", "Al", "O", "Al", "Al", "Al", "O", "O", "O", "O", "O", "O", "Ga", "O", "Ga", "O", "Ga", "O", "Ga", "Ga", "Ga", "O", "O", "O", "O", "O", "O", "Ga", "Ga", "Ga", "O", "O", "O", "Ga", "Ga", "Ga", "O", "O", "O", "O", "O", "O", "Ga", "Ga", "Ga", "O", "O", "O", "Ga", "Ga", "Ga", "O", "O", "O", "O", "O", "O", "Ga", "Ga", "Ga", "O", "O", "O", "Ga", "Ga", "Ga", "O", "O", "O", "O", "O", "O", "Ga", "Ga", "Ga", "O", "O", "O", "Ga", "Ga", "Ga", "O", "O", "O", "O", "O", "O", "Ga", "Ga", "Ga", "O", "O", "O", "Ga", "Ga", "Ga", "O", "O", "O", "O", "O", "O", "Ga", "Ga", "Ga", "O", "O", "O", "Ga", "Ga", "Ga", "O", "O", "O", "O", "O", "O", "Ga", "Ga", "Ga", "O", "O", "O", "Ga", "Ga", "Ga", "O", "O", "O", "O", "O", "Al", "Al", "Al", "Ga", "O", "O", "Al", "Ti", "Ti", "Al", "Al", "Ti", "Ti", "Al", "Al", "Al", "Al", "Al", "Al", "Ti", "Ti", "Al", "Al", "Ti", "Ti", "Al", "Al", "Al", "Al", "Al", "Al", "Ti", "Ti", "Al", "Al", "Ti", "Ti", "Al", "Al", "Al", "Al", "Al", "Al"], "cartesian_positions_angstrom": [[-0.742, 9.329, -15.134], [-2.951, 6.303, -14.854], [1.747, 5.024, -14.368], [-0.609, 1.805, -14.22], [-0.314, 6.82, -13.836], [1.345, 9.231, -13.341], [-0.393, 11.388, -13.398], [-2.522, 8.574, -13.187], [-0.628, 8.605, -13.175], [2.304, 6.864, -12.453], [-2.653, 5.618, -12.202], [0.095, 4.881, -12.099], [0.378, 10.511, -11.878], [1.346, 3.549, -11.839], [-1.56, 4.159, -11.734], [2.926, 6.342, -10.783], [0.042, 5.969, -10.62], [-2.974, 6.398, -10.642], [0.005, 9.592, -10.276], [1.442, 8.478, -9.973], [-1.572, 3.32, -10.062], [-1.412, 8.474, -9.98], [1.534, 3.204, -10.019], [-0.063, 2.33, -9.79], [-0.048, 0.433, -9.62], [1.5, 6.543, -9.509], [-1.463, 6.563, -9.49], [-0.018, 10.861, -8.895], [1.549, 4.611, -8.797], [-1.544, 4.661, -8.768], [3.0, 6.738, -8.132], [0.014, 6.729, -8.112], [-3.01, 6.76, -8.099], [3.036, 4.847, -7.434], [-3.033, 4.882, -7.422], [-0.0, 4.831, -7.394], [1.52, 9.073, -7.137], [-1.514, 9.059, -7.128], [-0.001, 2.929, -7.068], [3.031, 8.066, -6.811], [0.007, 8.083, -6.811], [-3.032, 8.067, -6.788], [-1.515, 5.22, -6.248], [-0.004, 11.323, -6.276], [1.522, 5.206, -6.259], [3.035, 7.618, -5.031], [0.002, 7.63, -5.033], [-3.036, 7.616, -5.017], [-1.519, 4.751, -4.484], [0.0, 10.878, -4.484], [1.519, 4.751, -4.484], [-1.519, 9.885, -4.196], [0.0, 3.757, -4.196], [1.519, 9.885, -4.196], [-1.519, 7.976, -3.866], [0.0, 1.848, -3.866], [1.519, 7.976, -3.866], [-1.519, 6.085, -3.178], [0.0, 12.213, -3.178], [1.519, 6.085, -3.178], [3.038, 8.141, -2.462], [0.0, 8.141, -2.462], [-3.038, 8.141, -2.462], [3.038, 6.251, -1.775], [0.0, 6.251, -1.775], [-3.038, 6.251, -1.775], [3.038, 4.341, -1.445], [0.0, 4.341, -1.445], [-3.038, 4.341, -1.445], [-1.519, 3.348, -1.156], [0.0, 9.476, -1.156], [1.519, 3.348, -1.156], [-1.519, 6.604, -0.616], [0.0, 0.476, -0.616], [1.519, 6.604, -0.616], [-1.519, 2.88, 0.616], [0.0, 9.008, 0.616], [1.519, 2.88, 0.616], [-1.519, 6.136, 1.156], [0.0, 0.008, 1.156], [1.519, 6.136, 1.156], [3.038, 5.143, 1.445], [0.0, 5.143, 1.445], [-3.038, 5.143, 1.445], [-1.519, 9.361, 1.775], [0.0, 3.233, 1.775], [1.519, 9.361, 1.775], [-1.519, 7.471, 2.462], [0.0, 1.343, 2.462], [1.519, 7.471, 2.462], [-1.519, 3.399, 3.178], [0.0, 9.527, 3.178], [1.519, 3.399, 3.178], [3.038, 7.636, 3.866], [0.0, 7.636, 3.866], [-3.038, 7.636, 3.866], [3.038, 5.727, 4.196], [0.0, 5.727, 4.196], [-3.038, 5.727, 4.196], [-1.519, 4.734, 4.484], [0.0, 10.861, 4.484], [1.519, 4.734, 4.484], [-1.519, 7.988, 5.031], [0.001, 1.86, 5.021], [1.521, 7.999, 5.012], [-1.511, 4.271, 6.253], [0.005, 10.402, 6.262], [1.52, 4.27, 6.253], [1.526, 7.55, 6.789], [0.008, 1.396, 6.798], [-1.515, 7.532, 6.817], [0.012, 6.549, 7.08], [3.04, 6.537, 7.077], [-3.032, 6.53, 7.097], [3.037, 4.629, 7.407], [0.001, 4.638, 7.417], [-3.02, 4.617, 7.429], [1.536, 8.868, 8.097], [0.023, 2.738, 8.093], [-1.532, 8.879, 8.122], [1.506, 4.821, 8.807], [-1.482, 4.791, 8.823], [0.007, 10.91, 8.831], [-1.473, 2.911, 9.493], [1.537, 2.889, 9.491], [-0.019, 9.071, 9.568], [3.075, 7.129, 9.812], [-0.055, 7.19, 9.83], [-3.029, 7.102, 9.865], [1.487, 6.248, 10.001], [0.017, 12.244, 10.131], [-1.505, 6.068, 10.262], [1.561, 9.322, 10.652], [0.07, 3.098, 10.717], [-1.578, 9.477, 10.729], [1.554, 5.735, 11.792], [-0.232, 11.538, 11.867], [2.787, 4.465, 12.133], [0.335, 2.399, 12.334], [1.769, 9.315, 12.391], [-1.688, 5.639, 12.591], [-1.382, 2.11, 12.786], [0.396, 8.271, 12.992], [0.66, 6.47, 13.208], [-3.979, 5.511, 13.666], [-1.628, 8.287, 13.662], [3.146, 7.293, 14.374], [0.863, 3.995, 14.402], [0.881, 8.793, 15.077], [-1.238, 5.764, 15.068], [-1.231, 10.59, 15.426], [-3.505, 7.513, 15.536], [1.168, 6.267, 15.987], [-1.214, 3.238, 16.099], [-1.158, 8.078, 16.6], [-3.407, 5.003, 16.557], [1.23, 3.763, 17.094], [3.506, 6.793, 17.117], [-0.885, 5.461, 17.757], [1.371, 8.485, 17.756], [-3.039, 7.144, 18.354], [-0.745, 10.2, 18.32], [-0.687, 2.823, 18.882], [1.595, 5.882, 18.888], [-0.642, 7.671, 19.414], [-2.91, 4.616, 19.412], [1.698, 3.354, 19.923], [3.973, 6.407, 19.937], [-0.531, 5.132, 20.499], [1.763, 8.225, 20.478], [-2.629, 6.863, 21.096], [-0.392, 9.907, 21.032], [-0.17, 2.431, 21.686], [2.035, 5.476, 21.723], [-2.415, 4.214, 22.262], [-0.14, 7.242, 22.224], [-2.432, 9.105, 22.864], [-0.064, 12.154, 22.71], [-0.097, 4.701, 23.473], [2.299, 7.814, 23.208]]}}, {"contact_face": "(021)", "contact_strains_percent": [2.0, -3.3], "area_angstrom2": 55.9, "formula": "Al30Ga48O81Ti13", "electron_barrier_eV": 0.0, "hole_barrier_eV": 4.18, "interface_energy_J_per_m2": -2.1, "k_mesh": [4, 4, 1], "largest_force_eV_per_angstrom": 0.082, "relaxation_settled": true, "thickest_mixed_layer_angstrom": 1.4, "contact_atoms": 43, "contact_atoms_over_3.6_angstrom_from_the_semiconductors": 17, "structure_from_the_learned_potential": {"lattice_angstrom": [[4.557, 6.128, 0.0], [-4.557, 6.128, 0.0], [0.329, 1.997, 36.619]], "species": ["Al", "Al", "Ti", "Ti", "Al", "O", "Al", "Al", "Al", "O", "Al", "Al", "O", "Ti", "O", "O", "O", "O", "Ga", "O", "Ga", "Ga", "O", "O", "Ga", "Ga", "Ga", "O", "O", "O", "O", "O", "O", "Ga", "Ga", "Ga", "O", "O", "O", "Ga", "Ga", "Ga", "O", "O", "O", "O", "O", "O", "Ga", "Ga", "Ga", "O", "O", "O", "Ga", "Ga", "Ga", "O", "O", "O", "O", "O", "O", "Ga", "Ga", "Ga", "O", "O", "O", "Ga", "Ga", "Ga", "O", "O", "O", "O", "O", "O", "Ga", "Ga", "Ga", "O", "O", "O", "Ga", "Ga", "Ga", "O", "O", "O", "O", "O", "O", "Ga", "Ga", "Ga", "O", "O", "O", "Ga", "Ga", "Ga", "O", "O", "O", "O", "O", "O", "Ga", "Ga", "Ga", "O", "O", "O", "Ga", "Ga", "Ga", "O", "O", "O", "O", "O", "O", "Ga", "Ga", "Ga", "O", "O", "O", "Ga", "Ga", "Ga", "O", "O", "O", "O", "O", "O", "Al", "Al", "Al", "O", "Al", "O", "Al", "Al", "Ti", "Ti", "Al", "Al", "Ti", "Ti", "Al", "Al", "Al", "Al", "Al", "Al", "Ti", "Ti", "Al", "Al", "Ti", "Ti", "Al", "Al", "Al", "Al", "Al", "Al", "Ti", "Ti"], "cartesian_positions_angstrom": [[1.334, 9.09, -15.021], [-0.89, 5.819, -14.933], [3.671, 7.282, -14.339], [1.191, 4.251, -14.144], [-3.392, 5.487, -13.937], [1.971, 8.422, -13.425], [1.13, 6.816, -13.251], [-1.112, 9.188, -13.105], [-1.335, 3.61, -13.095], [-0.41, 7.616, -12.682], [3.449, 5.679, -12.254], [0.734, 1.675, -12.255], [1.804, 3.18, -12.102], [-1.268, 5.997, -12.051], [-0.281, 10.238, -11.84], [-2.811, 6.568, -11.154], [-0.034, 6.078, -10.622], [3.056, 6.196, -10.609], [-1.496, 3.517, -10.46], [0.079, 2.296, -10.26], [0.088, 9.509, -10.171], [1.655, 3.342, -10.164], [1.593, 8.478, -10.054], [-1.396, 8.482, -9.8], [1.522, 6.595, -9.534], [-0.088, 0.518, -9.383], [-1.456, 6.626, -9.336], [0.092, 10.866, -8.886], [1.544, 4.66, -8.879], [-1.548, 4.685, -8.867], [-3.054, 6.809, -8.212], [3.019, 6.752, -8.097], [0.057, 6.74, -8.098], [-3.029, 4.806, -7.449], [-0.004, 4.814, -7.442], [3.04, 4.836, -7.397], [-0.004, 2.895, -7.266], [1.51, 9.041, -7.184], [-1.504, 9.054, -7.142], [-3.037, 8.102, -6.795], [3.03, 8.102, -6.786], [0.009, 8.078, -6.769], [-1.521, 5.185, -6.301], [0.015, 11.329, -6.298], [1.507, 5.158, -6.293], [3.04, 7.611, -5.05], [0.001, 7.589, -5.036], [-3.044, 7.606, -5.06], [-1.519, 4.751, -4.484], [0.0, 10.878, -4.484], [1.519, 4.751, -4.484], [-1.519, 9.885, -4.196], [0.0, 3.757, -4.196], [1.519, 9.885, -4.196], [-1.519, 7.976, -3.866], [0.0, 1.848, -3.866], [1.519, 7.976, -3.866], [-1.519, 6.085, -3.178], [0.0, 12.213, -3.178], [1.519, 6.085, -3.178], [3.038, 8.141, -2.462], [0.0, 8.141, -2.462], [-3.038, 8.141, -2.462], [3.038, 6.251, -1.775], [0.0, 6.251, -1.775], [-3.038, 6.251, -1.775], [3.038, 4.341, -1.445], [0.0, 4.341, -1.445], [-3.038, 4.341, -1.445], [-1.519, 3.348, -1.156], [0.0, 9.476, -1.156], [1.519, 3.348, -1.156], [-1.519, 6.604, -0.616], [0.0, 0.476, -0.616], [1.519, 6.604, -0.616], [-1.519, 2.88, 0.616], [0.0, 9.008, 0.616], [1.519, 2.88, 0.616], [-1.519, 6.136, 1.156], [0.0, 0.008, 1.156], [1.519, 6.136, 1.156], [3.038, 5.143, 1.445], [0.0, 5.143, 1.445], [-3.038, 5.143, 1.445], [-1.519, 9.361, 1.775], [0.0, 3.233, 1.775], [1.519, 9.361, 1.775], [-1.519, 7.471, 2.462], [0.0, 1.343, 2.462], [1.519, 7.471, 2.462], [-1.519, 3.399, 3.178], [0.0, 9.527, 3.178], [1.519, 3.399, 3.178], [3.038, 7.636, 3.866], [0.0, 7.636, 3.866], [-3.038, 7.636, 3.866], [3.038, 5.727, 4.196], [0.0, 5.727, 4.196], [-3.038, 5.727, 4.196], [-1.519, 4.734, 4.484], [0.0, 10.861, 4.484], [1.519, 4.734, 4.484], [-1.518, 8.001, 5.055], [0.001, 1.873, 5.046], [1.519, 8.005, 5.042], [-1.52, 4.274, 6.272], [-0.007, 10.409, 6.28], [1.524, 4.285, 6.284], [1.519, 7.54, 6.792], [0.003, 1.412, 6.8], [-1.514, 7.532, 6.81], [-3.037, 6.555, 7.175], [0.008, 6.551, 7.18], [3.037, 6.568, 7.188], [-3.042, 4.636, 7.398], [0.0, 4.625, 7.403], [3.039, 4.647, 7.417], [1.511, 8.868, 8.123], [0.006, 2.738, 8.13], [-1.522, 8.862, 8.161], [-1.513, 4.812, 8.821], [-0.033, 10.947, 8.846], [1.558, 4.795, 8.875], [-1.514, 2.925, 9.484], [-0.008, 9.064, 9.511], [1.563, 2.901, 9.55], [-0.043, 7.154, 9.961], [-3.056, 7.137, 9.974], [3.019, 7.184, 10.015], [1.505, 6.189, 10.071], [-1.554, 6.135, 10.106], [4.518, 6.159, 10.126], [1.519, 9.438, 10.632], [0.027, 3.264, 10.647], [-1.47, 9.259, 10.824], [0.099, 11.618, 11.846], [-1.556, 5.235, 11.85], [1.242, 5.628, 11.85], [0.004, 4.336, 11.991], [-3.117, 4.26, 12.107], [-1.064, 8.77, 12.491], [-2.367, 7.71, 13.108], [0.938, 6.806, 13.267], [0.22, 3.426, 13.457], [3.852, 5.206, 13.511], [0.633, 1.751, 13.919], [-1.642, 6.274, 14.291], [0.741, 9.244, 14.475], [0.553, 4.597, 14.884], [2.784, 7.493, 14.96], [-1.787, 8.952, 15.62], [-4.113, 5.939, 15.743], [-1.891, 4.114, 16.119], [0.314, 7.144, 16.141], [2.564, 5.342, 16.62], [0.331, 2.333, 16.667], [0.26, 9.697, 17.211], [-2.01, 6.626, 17.204], [2.465, 7.883, 17.695], [0.189, 4.833, 17.734], [0.013, 0.091, 18.374], [2.309, 3.156, 18.341], [-2.412, 4.507, 18.957], [-0.136, 7.574, 18.946], [-0.2, 2.726, 19.493], [2.059, 5.804, 19.507], [-0.244, 10.099, 20.037], [-2.552, 7.092, 19.981], [1.97, 8.31, 20.553], [-0.306, 5.272, 20.549], [4.124, 6.523, 21.072], [1.932, 3.515, 21.04]]}, "structure_relaxed_in_r2scan": {"lattice_angstrom": [[4.557, 6.128, 0.0], [-4.557, 6.128, 0.0], [0.394, 2.061, 36.621]], "species": ["Al", "Al", "Ti", "Ti", "Al", "O", "Al", "Al", "Al", "O", "Al", "Al", "O", "Ti", "O", "O", "O", "O", "Ga", "O", "Ga", "Ga", "O", "O", "Ga", "Ga", "Ga", "O", "O", "O", "O", "O", "O", "Ga", "Ga", "Ga", "O", "O", "O", "Ga", "Ga", "Ga", "O", "O", "O", "O", "O", "O", "Ga", "Ga", "Ga", "O", "O", "O", "Ga", "Ga", "Ga", "O", "O", "O", "O", "O", "O", "Ga", "Ga", "Ga", "O", "O", "O", "Ga", "Ga", "Ga", "O", "O", "O", "O", "O", "O", "Ga", "Ga", "Ga", "O", "O", "O", "Ga", "Ga", "Ga", "O", "O", "O", "O", "O", "O", "Ga", "Ga", "Ga", "O", "O", "O", "Ga", "Ga", "Ga", "O", "O", "O", "O", "O", "O", "Ga", "Ga", "Ga", "O", "O", "O", "Ga", "Ga", "Ga", "O", "O", "O", "O", "O", "O", "Ga", "Ga", "Ga", "O", "O", "O", "Ga", "Ga", "Ga", "O", "O", "O", "O", "O", "O", "Al", "Al", "Al", "O", "Al", "O", "Al", "Al", "Ti", "Ti", "Al", "Al", "Ti", "Ti", "Al", "Al", "Al", "Al", "Al", "Al", "Ti", "Ti", "Al", "Al", "Ti", "Ti", "Al", "Al", "Al", "Al", "Al", "Al", "Ti", "Ti"], "cartesian_positions_angstrom": [[1.346, 9.026, -15.038], [-0.888, 5.764, -14.942], [3.661, 7.185, -14.356], [1.178, 4.215, -14.065], [-3.374, 5.386, -13.932], [2.016, 8.349, -13.465], [1.104, 6.793, -13.227], [-1.064, 9.161, -13.092], [-1.302, 3.521, -13.106], [-0.359, 7.618, -12.58], [3.455, 5.678, -12.241], [0.859, 1.592, -12.474], [1.808, 3.136, -12.079], [-1.316, 5.938, -12.102], [-0.315, 10.234, -11.794], [-2.888, 6.598, -11.078], [-0.063, 6.071, -10.569], [3.063, 6.208, -10.596], [-1.496, 3.53, -10.411], [0.018, 2.389, -9.994], [0.074, 9.504, -10.147], [1.609, 3.319, -10.165], [1.578, 8.486, -9.993], [-1.42, 8.514, -9.728], [1.502, 6.592, -9.57], [-0.057, 0.547, -9.431], [-1.466, 6.64, -9.372], [0.08, 10.876, -8.854], [1.556, 4.666, -8.852], [-1.556, 4.712, -8.795], [-3.046, 6.813, -8.168], [3.039, 6.76, -8.082], [0.042, 6.754, -8.065], [-3.026, 4.838, -7.444], [-0.007, 4.845, -7.442], [3.041, 4.864, -7.428], [-0.003, 2.941, -7.125], [1.514, 9.069, -7.1], [-1.504, 9.088, -7.056], [-3.033, 8.113, -6.796], [3.032, 8.096, -6.796], [0.008, 8.088, -6.772], [-1.523, 5.223, -6.256], [0.013, 11.341, -6.27], [1.516, 5.188, -6.268], [3.038, 7.626, -5.022], [0.002, 7.613, -5.008], [-3.04, 7.625, -5.029], [-1.519, 4.751, -4.484], [0.0, 10.878, -4.484], [1.519, 4.751, -4.484], [-1.519, 9.885, -4.196], [0.0, 3.757, -4.196], [1.519, 9.885, -4.196], [-1.519, 7.976, -3.866], [0.0, 1.848, -3.866], [1.519, 7.976, -3.866], [-1.519, 6.085, -3.178], [0.0, 12.213, -3.178], [1.519, 6.085, -3.178], [3.038, 8.141, -2.462], [0.0, 8.141, -2.462], [-3.038, 8.141, -2.462], [3.038, 6.251, -1.775], [0.0, 6.251, -1.775], [-3.038, 6.251, -1.775], [3.038, 4.341, -1.445], [0.0, 4.341, -1.445], [-3.038, 4.341, -1.445], [-1.519, 3.348, -1.156], [0.0, 9.476, -1.156], [1.519, 3.348, -1.156], [-1.519, 6.604, -0.616], [0.0, 0.476, -0.616], [1.519, 6.604, -0.616], [-1.519, 2.88, 0.616], [0.0, 9.008, 0.616], [1.519, 2.88, 0.616], [-1.519, 6.136, 1.156], [0.0, 0.008, 1.156], [1.519, 6.136, 1.156], [3.038, 5.143, 1.445], [0.0, 5.143, 1.445], [-3.038, 5.143, 1.445], [-1.519, 9.361, 1.775], [0.0, 3.233, 1.775], [1.519, 9.361, 1.775], [-1.519, 7.471, 2.462], [0.0, 1.343, 2.462], [1.519, 7.471, 2.462], [-1.519, 3.399, 3.178], [0.0, 9.527, 3.178], [1.519, 3.399, 3.178], [3.038, 7.636, 3.866], [0.0, 7.636, 3.866], [-3.038, 7.636, 3.866], [3.038, 5.727, 4.196], [0.0, 5.727, 4.196], [-3.038, 5.727, 4.196], [-1.519, 4.734, 4.484], [0.0, 10.861, 4.484], [1.519, 4.734, 4.484], [-1.519, 7.985, 5.033], [-0.002, 1.859, 5.024], [1.518, 7.991, 5.016], [-1.527, 4.266, 6.252], [-0.014, 10.401, 6.259], [1.516, 4.274, 6.262], [1.51, 7.534, 6.787], [-0.008, 1.406, 6.802], [-1.524, 7.523, 6.814], [-3.049, 6.536, 7.096], [0.0, 6.532, 7.102], [3.027, 6.548, 7.115], [-3.051, 4.624, 7.414], [-0.008, 4.611, 7.418], [3.028, 4.631, 7.427], [1.495, 8.86, 8.088], [-0.014, 2.732, 8.105], [-1.54, 8.856, 8.134], [-1.531, 4.814, 8.789], [-0.054, 10.939, 8.822], [1.54, 4.789, 8.839], [-1.53, 2.924, 9.494], [-0.036, 9.043, 9.521], [1.554, 2.883, 9.58], [-0.077, 7.124, 9.876], [-3.088, 7.103, 9.886], [2.998, 7.169, 9.952], [1.477, 6.18, 10.069], [-1.586, 6.115, 10.143], [4.49, 6.139, 10.152], [1.492, 9.422, 10.59], [0.012, 3.273, 10.623], [-1.49, 9.227, 10.803], [0.035, 11.56, 11.833], [-1.598, 5.153, 11.794], [1.211, 5.618, 11.816], [-0.021, 4.327, 12.007], [-3.166, 4.183, 12.131], [-1.118, 8.716, 12.524], [-2.425, 7.535, 12.844], [0.941, 6.794, 13.271], [0.26, 3.39, 13.427], [3.863, 5.204, 13.545], [0.763, 1.766, 13.92], [-1.627, 6.355, 14.257], [0.708, 9.219, 14.483], [0.585, 4.557, 14.874], [2.835, 7.527, 14.934], [-1.758, 8.998, 15.724], [-4.066, 5.986, 15.743], [-1.873, 4.144, 16.082], [0.356, 7.139, 16.167], [2.591, 5.397, 16.641], [0.355, 2.369, 16.691], [0.303, 9.735, 17.24], [-1.982, 6.655, 17.227], [2.497, 7.924, 17.713], [0.225, 4.86, 17.74], [0.048, 0.107, 18.393], [2.345, 3.203, 18.381], [-2.353, 4.526, 18.948], [-0.099, 7.603, 18.91], [-0.149, 2.76, 19.51], [2.11, 5.816, 19.528], [-0.194, 10.111, 20.079], [-2.494, 7.117, 19.994], [1.996, 8.312, 20.565], [-0.242, 5.307, 20.556], [4.181, 6.538, 21.118], [1.997, 3.525, 21.106]]}}, {"contact_face": "(001)", "contact_strains_percent": [5.8, -0.7], "area_angstrom2": 74.5, "formula": "Al43Ga64O107Ti18", "electron_barrier_eV": -0.07, "hole_barrier_eV": 4.25, "interface_energy_J_per_m2": -2.04, "rough_electron_barriers_at_the_semiconductors_upper_and_lower_faces_from_the_field_in_its_middle_eV": [-0.13, 0.0], "k_mesh": [4, 2, 1], "largest_force_eV_per_angstrom": 0.074, "relaxation_settled": true, "thickest_mixed_layer_angstrom": 1.6, "contact_atoms": 61, "contact_atoms_over_3.6_angstrom_from_the_semiconductors": 29, "structure_from_the_learned_potential": {"lattice_angstrom": [[-1.519, 6.128, 0.0], [-12.153, 0.0, 0.0], [4.339, 1.508, 37.306]], "species": ["Ti", "Ti", "Ti", "Al", "Ti", "Ti", "Ti", "Al", "Al", "O", "Al", "Al", "Al", "Al", "Al", "Al", "Al", "Al", "O", "O", "O", "O", "O", "O", "O", "O", "Ga", "O", "Ga", "Ga", "O", "Ga", "O", "O", "Ga", "Ga", "Ga", "Ga", "O", "O", "O", "O", "O", "O", "O", "O", "Ga", "Ga", "Ga", "Ga", "O", "O", "O", "O", "Ga", "Ga", "Ga", "Ga", "O", "O", "O", "O", "O", "O", "O", "O", "Ga", "Ga", "Ga", "Ga", "O", "O", "O", "O", "Ga", "Ga", "Ga", "Ga", "O", "O", "O", "O", "O", "O", "O", "O", "Ga", "Ga", "Ga", "Ga", "O", "O", "O", "O", "Ga", "Ga", "Ga", "Ga", "O", "O", "O", "O", "O", "O", "O", "O", "Ga", "Ga", "Ga", "Ga", "O", "O", "O", "O", "Ga", "Ga", "Ga", "Ga", "O", "O", "O", "O", "O", "O", "O", "O", "Ga", "Ga", "Ga", "Ga", "O", "O", "O", "O", "Ga", "Ga", "Ga", "Ga", "O", "O", "O", "O", "O", "O", "O", "O", "Ga", "Ga", "Ga", "Ga", "O", "O", "O", "O", "Ga", "Ga", "Ga", "Ga", "O", "O", "O", "O", "O", "O", "O", "O", "Ga", "Ga", "Ga", "Ga", "Ga", "O", "O", "O", "Ga", "Ga", "O", "Ga", "O", "O", "O", "O", "O", "O", "O", "O", "Al", "Al", "Al", "Al", "Al", "Al", "O", "Al", "Al", "O", "Al", "Ti", "Ti", "Ti", "Ti", "Al", "Ti", "Al", "Ti", "Al", "Al", "Al", "Al", "Al", "Al", "Al", "Al", "Al", "Ti", "Ti", "Ti", "Al", "Al", "Al", "Ti", "Ti", "Ti", "Al", "Al", "Al", "Al", "Al", "Al", "Al", "Al", "Al"], "cartesian_positions_angstrom": [[-2.338, 4.574, -14.911], [-5.772, 2.4, -14.81], [-11.316, 3.696, -14.79], [-5.054, 5.078, -14.804], [-9.24, 0.452, -14.772], [-2.873, 1.528, -14.756], [-7.779, 5.636, -14.718], [-12.142, 1.054, -14.713], [-8.538, 3.06, -14.652], [-11.586, 5.344, -13.596], [-1.204, 2.802, -13.178], [-3.833, 3.354, -13.138], [-7.327, 1.268, -12.844], [-4.582, 0.634, -12.742], [-6.397, 3.928, -12.732], [-1.693, 0.001, -12.703], [-8.981, 4.9, -12.25], [-11.967, 5.042, -11.935], [-4.814, 3.956, -11.742], [-1.087, 3.846, -11.699], [-10.475, 4.116, -11.619], [-7.699, 3.913, -11.52], [-7.488, 0.281, -11.112], [-4.55, 0.275, -10.917], [-1.508, 0.076, -10.873], [-10.611, 0.088, -10.682], [-4.554, 3.316, -10.04], [-3.014, 2.333, -10.046], [-10.588, 3.231, -10.0], [-1.464, 3.258, -9.978], [-9.1, 2.222, -9.868], [-7.591, 3.219, -9.831], [-12.102, 2.25, -9.852], [-6.052, 2.291, -9.852], [-3.04, 0.41, -9.668], [-6.033, 0.403, -9.66], [-12.188, 0.368, -9.578], [-9.153, 0.391, -9.442], [-4.568, 4.714, -8.866], [-7.604, 4.737, -8.828], [-10.584, 4.664, -8.829], [-1.52, 4.675, -8.827], [-7.593, 0.615, -8.209], [-4.538, 0.623, -8.204], [-1.525, 0.616, -8.205], [-10.632, 0.582, -8.098], [-3.048, 4.868, -7.411], [-6.069, 4.906, -7.396], [-9.104, 4.871, -7.384], [-12.162, 4.858, -7.356], [-3.04, 2.931, -7.229], [-9.1, 2.932, -7.183], [-6.088, 2.957, -7.184], [-12.154, 2.935, -7.166], [-4.564, 1.946, -6.839], [-1.527, 1.929, -6.826], [-7.584, 1.929, -6.809], [-10.631, 1.946, -6.796], [-1.539, 5.217, -6.27], [-10.624, 5.216, -6.269], [-7.592, 5.246, -6.27], [-4.551, 5.225, -6.278], [-10.632, 1.483, -5.048], [-7.596, 1.474, -5.059], [-4.559, 1.498, -5.075], [-1.521, 1.488, -5.066], [-1.519, 4.751, -4.484], [-10.634, 4.751, -4.484], [-7.596, 4.751, -4.484], [-4.557, 4.751, -4.484], [-12.153, 3.757, -4.196], [-9.115, 3.757, -4.196], [-6.076, 3.757, -4.196], [-3.038, 3.757, -4.196], [-12.153, 1.848, -3.866], [-9.115, 1.848, -3.866], [-6.076, 1.848, -3.866], [-3.038, 1.848, -3.866], [-1.519, 6.085, -3.178], [-10.634, 6.085, -3.178], [-7.596, 6.085, -3.178], [-4.557, 6.085, -3.178], [-10.634, 2.013, -2.462], [-7.596, 2.013, -2.462], [-4.557, 2.013, -2.462], [-1.519, 2.013, -2.462], [-10.634, 0.123, -1.775], [-7.596, 0.123, -1.775], [-4.557, 0.123, -1.775], [-1.519, 0.123, -1.775], [-12.153, 4.341, -1.445], [-9.115, 4.341, -1.445], [-6.076, 4.341, -1.445], [-3.038, 4.341, -1.445], [-10.634, 3.348, -1.156], [-7.596, 3.348, -1.156], [-4.557, 3.348, -1.156], [-1.519, 3.348, -1.156], [-12.153, 0.476, -0.616], [-9.115, 0.476, -0.616], [-6.076, 0.476, -0.616], [-3.038, 0.476, -0.616], [-10.634, 2.88, 0.616], [-7.596, 2.88, 0.616], [-4.557, 2.88, 0.616], [-1.519, 2.88, 0.616], [-12.153, 0.008, 1.156], [-9.115, 0.008, 1.156], [-6.076, 0.008, 1.156], [-3.038, 0.008, 1.156], [-12.153, 5.143, 1.445], [-9.115, 5.143, 1.445], [-6.076, 5.143, 1.445], [-3.038, 5.143, 1.445], [-12.153, 3.233, 1.775], [-9.115, 3.233, 1.775], [-6.076, 3.233, 1.775], [-3.038, 3.233, 1.775], [-12.153, 1.343, 2.462], [-9.115, 1.343, 2.462], [-6.076, 1.343, 2.462], [-3.038, 1.343, 2.462], [-10.634, 3.399, 3.178], [-7.596, 3.399, 3.178], [-4.557, 3.399, 3.178], [-1.519, 3.399, 3.178], [-10.634, 1.509, 3.866], [-7.596, 1.509, 3.866], [-4.557, 1.509, 3.866], [-1.519, 1.509, 3.866], [-12.153, 5.727, 4.196], [-9.115, 5.727, 4.196], [-6.076, 5.727, 4.196], [-3.038, 5.727, 4.196], [-10.634, 4.734, 4.484], [-7.596, 4.734, 4.484], [-4.557, 4.734, 4.484], [-1.519, 4.734, 4.484], [-12.152, 1.889, 5.055], [-9.119, 1.866, 5.049], [-6.074, 1.864, 5.065], [-3.036, 1.865, 5.068], [-10.647, 4.286, 6.279], [-7.575, 4.264, 6.263], [-4.562, 4.257, 6.272], [-1.519, 4.242, 6.274], [-9.12, 1.396, 6.8], [-12.164, 1.448, 6.809], [-6.068, 1.416, 6.826], [-3.032, 1.416, 6.83], [-7.594, 0.419, 7.168], [-1.506, 0.413, 7.174], [-10.66, 0.432, 7.193], [-4.548, 0.425, 7.217], [-9.102, 4.631, 7.361], [-3.049, 4.593, 7.391], [-6.069, 4.616, 7.406], [-12.162, 4.625, 7.409], [-9.113, 2.773, 8.079], [-3.068, 2.735, 8.195], [-6.073, 2.729, 8.194], [-12.152, 2.745, 8.22], [-7.59, 4.796, 8.794], [-1.533, 4.767, 8.823], [-4.554, 4.777, 8.841], [-10.701, 4.835, 8.871], [-10.557, 2.97, 9.433], [-7.576, 2.967, 9.568], [-4.588, 2.923, 9.628], [-1.6, 2.97, 9.648], [-12.154, 0.18, 9.791], [-1.565, 1.076, 9.846], [-7.633, 1.082, 9.904], [-10.618, 1.138, 9.908], [-3.065, 0.043, 10.016], [-7.68, 6.129, 10.031], [-4.628, 0.993, 10.074], [-9.137, 0.089, 10.137], [-9.111, 3.291, 10.65], [-6.099, 3.334, 10.819], [-3.102, 3.111, 10.884], [-12.398, 3.164, 11.082], [-1.425, 5.71, 11.53], [-8.111, 5.508, 11.726], [-4.351, 5.554, 11.74], [-10.776, 5.301, 11.743], [-9.379, 4.178, 12.156], [-12.35, 4.652, 12.245], [-5.882, 3.486, 12.607], [-12.331, 2.156, 12.701], [-3.052, 2.822, 12.706], [-2.758, 5.644, 12.716], [-10.564, 2.866, 12.853], [-6.522, 0.635, 13.004], [-3.812, 0.146, 13.102], [-8.197, 1.163, 13.358], [-7.79, 2.5, 14.592], [-4.896, 1.969, 14.642], [-1.47, 3.993, 14.709], [-10.664, 3.136, 14.717], [-1.841, 1.138, 14.721], [-4.193, 4.552, 14.76], [-10.16, 6.03, 14.756], [-11.367, 0.433, 14.793], [-7.0, 5.007, 14.771], [-12.493, 2.259, 16.709], [-8.935, 4.286, 16.646], [-3.863, 0.216, 16.654], [-2.474, 5.585, 16.688], [-9.542, 1.511, 16.649], [-5.974, 3.496, 16.655], [-3.079, 2.79, 16.664], [-11.74, 4.835, 16.702], [-6.627, 0.744, 16.607], [-1.975, 1.046, 18.633], [-10.557, 3.099, 18.601], [-7.022, 5.136, 18.594], [-4.241, 4.555, 18.621], [-11.343, 0.481, 18.618], [-7.777, 2.514, 18.608], [-1.474, 3.978, 18.645], [-10.062, 6.022, 18.631], [-4.996, 1.94, 18.628], [-12.486, 2.218, 20.567], [-8.929, 4.288, 20.594], [-3.856, 0.203, 20.604], [-2.494, 5.567, 20.595], [-9.59, 1.538, 20.556], [-6.0, 3.555, 20.596], [-3.073, 2.78, 20.583], [-11.712, 4.8, 20.544], [-6.64, 0.76, 20.562]]}, "structure_relaxed_in_r2scan": {"lattice_angstrom": [[-1.519, 6.128, 0.0], [-12.153, 0.0, 0.0], [4.41, 1.422, 37.33]], "species": ["Ti", "Ti", "Ti", "Al", "Ti", "Ti", "Ti", "Al", "Al", "O", "Al", "Al", "Al", "Al", "Al", "Al", "Al", "Al", "O", "O", "O", "O", "O", "O", "O", "O", "Ga", "O", "Ga", "Ga", "O", "Ga", "O", "O", "Ga", "Ga", "Ga", "Ga", "O", "O", "O", "O", "O", "O", "O", "O", "Ga", "Ga", "Ga", "Ga", "O", "O", "O", "O", "Ga", "Ga", "Ga", "Ga", "O", "O", "O", "O", "O", "O", "O", "O", "Ga", "Ga", "Ga", "Ga", "O", "O", "O", "O", "Ga", "Ga", "Ga", "Ga", "O", "O", "O", "O", "O", "O", "O", "O", "Ga", "Ga", "Ga", "Ga", "O", "O", "O", "O", "Ga", "Ga", "Ga", "Ga", "O", "O", "O", "O", "O", "O", "O", "O", "Ga", "Ga", "Ga", "Ga", "O", "O", "O", "O", "Ga", "Ga", "Ga", "Ga", "O", "O", "O", "O", "O", "O", "O", "O", "Ga", "Ga", "Ga", "Ga", "O", "O", "O", "O", "Ga", "Ga", "Ga", "Ga", "O", "O", "O", "O", "O", "O", "O", "O", "Ga", "Ga", "Ga", "Ga", "O", "O", "O", "O", "Ga", "Ga", "Ga", "Ga", "O", "O", "O", "O", "O", "O", "O", "O", "Ga", "Ga", "Ga", "Ga", "Ga", "O", "O", "O", "Ga", "Ga", "O", "Ga", "O", "O", "O", "O", "O", "O", "O", "O", "Al", "Al", "Al", "Al", "Al", "Al", "O", "Al", "Al", "O", "Al", "Ti", "Ti", "Ti", "Ti", "Al", "Ti", "Al", "Ti", "Al", "Al", "Al", "Al", "Al", "Al", "Al", "Al", "Al", "Ti", "Ti", "Ti", "Al", "Al", "Al", "Ti", "Ti", "Ti", "Al", "Al", "Al", "Al", "Al", "Al", "Al", "Al", "Al"], "cartesian_positions_angstrom": [[-2.373, 4.627, -14.933], [-5.739, 2.515, -14.893], [-11.425, 3.784, -14.832], [-5.085, 5.131, -14.827], [-9.318, 0.494, -14.814], [-2.926, 1.549, -14.774], [-7.78, 5.676, -14.738], [-12.176, 1.097, -14.718], [-8.644, 3.168, -14.645], [-11.501, 5.375, -13.581], [-1.285, 2.906, -13.218], [-3.893, 3.411, -13.164], [-7.35, 1.349, -13.227], [-4.651, 0.683, -12.762], [-6.46, 3.961, -12.77], [-1.632, 0.048, -12.725], [-8.988, 5.02, -12.18], [-11.987, 5.023, -11.971], [-4.87, 3.932, -11.734], [-1.075, 3.809, -11.656], [-10.476, 4.135, -11.601], [-7.692, 3.984, -11.492], [-7.568, 0.121, -10.765], [-4.57, 0.335, -10.915], [-1.505, 0.113, -10.867], [-10.616, 0.059, -10.684], [-4.575, 3.303, -10.054], [-3.026, 2.341, -9.949], [-10.584, 3.236, -10.014], [-1.461, 3.239, -9.964], [-9.105, 2.234, -9.78], [-7.597, 3.224, -9.862], [-12.092, 2.25, -9.775], [-6.064, 2.293, -9.752], [-3.043, 0.408, -9.71], [-6.038, 0.391, -9.628], [-12.164, 0.365, -9.592], [-9.078, 0.353, -9.528], [-4.563, 4.713, -8.861], [-7.572, 4.702, -8.763], [-10.608, 4.638, -8.77], [-1.526, 4.666, -8.801], [-7.592, 0.597, -8.104], [-4.535, 0.611, -8.171], [-1.517, 0.608, -8.175], [-10.619, 0.573, -8.091], [-3.041, 4.877, -7.425], [-6.067, 4.896, -7.406], [-9.103, 4.88, -7.376], [-12.143, 4.867, -7.379], [-3.037, 2.94, -7.149], [-9.1, 2.949, -7.083], [-6.075, 2.96, -7.085], [-12.152, 2.942, -7.085], [-4.558, 1.936, -6.839], [-1.52, 1.926, -6.829], [-7.585, 1.932, -6.798], [-10.625, 1.932, -6.816], [-1.53, 5.218, -6.252], [-10.626, 5.228, -6.236], [-7.58, 5.25, -6.237], [-4.547, 5.224, -6.261], [-10.633, 1.497, -5.027], [-7.593, 1.491, -5.019], [-4.553, 1.505, -5.043], [-1.523, 1.497, -5.038], [-1.519, 4.751, -4.484], [-10.634, 4.751, -4.484], [-7.596, 4.751, -4.484], [-4.557, 4.751, -4.484], [-12.153, 3.757, -4.196], [-9.115, 3.757, -4.196], [-6.076, 3.757, -4.196], [-3.038, 3.757, -4.196], [-12.153, 1.848, -3.866], [-9.115, 1.848, -3.866], [-6.076, 1.848, -3.866], [-3.038, 1.848, -3.866], [-1.519, 6.085, -3.178], [-10.634, 6.085, -3.178], [-7.596, 6.085, -3.178], [-4.557, 6.085, -3.178], [-10.634, 2.013, -2.462], [-7.596, 2.013, -2.462], [-4.557, 2.013, -2.462], [-1.519, 2.013, -2.462], [-10.634, 0.123, -1.775], [-7.596, 0.123, -1.775], [-4.557, 0.123, -1.775], [-1.519, 0.123, -1.775], [-12.153, 4.341, -1.445], [-9.115, 4.341, -1.445], [-6.076, 4.341, -1.445], [-3.038, 4.341, -1.445], [-10.634, 3.348, -1.156], [-7.596, 3.348, -1.156], [-4.557, 3.348, -1.156], [-1.519, 3.348, -1.156], [-12.153, 0.476, -0.616], [-9.115, 0.476, -0.616], [-6.076, 0.476, -0.616], [-3.038, 0.476, -0.616], [-10.634, 2.88, 0.616], [-7.596, 2.88, 0.616], [-4.557, 2.88, 0.616], [-1.519, 2.88, 0.616], [-12.153, 0.008, 1.156], [-9.115, 0.008, 1.156], [-6.076, 0.008, 1.156], [-3.038, 0.008, 1.156], [-12.153, 5.143, 1.445], [-9.115, 5.143, 1.445], [-6.076, 5.143, 1.445], [-3.038, 5.143, 1.445], [-12.153, 3.233, 1.775], [-9.115, 3.233, 1.775], [-6.076, 3.233, 1.775], [-3.038, 3.233, 1.775], [-12.153, 1.343, 2.462], [-9.115, 1.343, 2.462], [-6.076, 1.343, 2.462], [-3.038, 1.343, 2.462], [-10.634, 3.399, 3.178], [-7.596, 3.399, 3.178], [-4.557, 3.399, 3.178], [-1.519, 3.399, 3.178], [-10.634, 1.509, 3.866], [-7.596, 1.509, 3.866], [-4.557, 1.509, 3.866], [-1.519, 1.509, 3.866], [-12.153, 5.727, 4.196], [-9.115, 5.727, 4.196], [-6.076, 5.727, 4.196], [-3.038, 5.727, 4.196], [-10.634, 4.734, 4.484], [-7.596, 4.734, 4.484], [-4.557, 4.734, 4.484], [-1.519, 4.734, 4.484], [-12.155, 1.873, 5.027], [-9.12, 1.852, 5.032], [-6.076, 1.853, 5.039], [-3.04, 1.855, 5.039], [-10.654, 4.273, 6.253], [-7.592, 4.259, 6.244], [-4.57, 4.254, 6.251], [-1.526, 4.233, 6.246], [-9.131, 1.414, 6.822], [-12.167, 1.446, 6.808], [-6.082, 1.415, 6.828], [-3.039, 1.416, 6.829], [-7.606, 0.406, 7.094], [-1.515, 0.4, 7.083], [-10.665, 0.414, 7.111], [-4.558, 0.413, 7.134], [-9.124, 4.614, 7.386], [-3.055, 4.584, 7.393], [-6.082, 4.606, 7.41], [-12.164, 4.61, 7.408], [-9.142, 2.782, 8.081], [-3.076, 2.742, 8.157], [-6.084, 2.742, 8.159], [-12.16, 2.753, 8.168], [-7.599, 4.811, 8.766], [-1.547, 4.77, 8.777], [-4.561, 4.78, 8.818], [-10.701, 4.839, 8.839], [-10.643, 2.997, 9.559], [-7.602, 2.983, 9.579], [-4.595, 2.935, 9.653], [-1.597, 2.97, 9.65], [-12.158, 0.17, 9.79], [-1.566, 1.068, 9.734], [-7.652, 1.094, 9.8], [-10.618, 1.12, 9.824], [-3.066, 0.057, 10.009], [-7.688, 6.164, 10.007], [-4.627, 1.004, 9.947], [-9.134, 0.099, 10.134], [-9.119, 3.306, 10.654], [-6.106, 3.315, 10.807], [-3.087, 3.077, 10.869], [-12.302, 3.146, 10.96], [-1.445, 5.637, 11.469], [-8.13, 5.549, 11.658], [-4.343, 5.586, 11.705], [-10.775, 5.287, 11.696], [-9.354, 4.188, 12.193], [-12.338, 4.685, 12.289], [-5.929, 3.446, 12.629], [-12.321, 2.215, 12.74], [-3.022, 2.803, 12.721], [-2.745, 5.665, 12.694], [-10.561, 2.87, 12.83], [-6.503, 0.568, 13.031], [-3.796, 0.112, 13.119], [-8.168, 1.144, 13.354], [-7.828, 2.476, 14.564], [-4.859, 1.976, 14.638], [-1.393, 3.969, 14.676], [-10.634, 3.114, 14.717], [-1.801, 1.114, 14.695], [-4.153, 4.549, 14.765], [-10.068, 5.966, 14.763], [-11.309, 0.413, 14.763], [-7.048, 4.98, 14.767], [-12.44, 2.214, 16.729], [-8.899, 4.233, 16.67], [-3.827, 0.186, 16.654], [-2.423, 5.57, 16.68], [-9.524, 1.478, 16.637], [-5.959, 3.476, 16.645], [-3.057, 2.782, 16.677], [-11.71, 4.803, 16.706], [-6.602, 0.735, 16.616], [-1.957, 1.013, 18.633], [-10.523, 3.06, 18.605], [-7.005, 5.113, 18.593], [-4.222, 4.534, 18.612], [-11.309, 0.451, 18.619], [-7.743, 2.496, 18.621], [-1.439, 3.964, 18.643], [-10.011, 6.008, 18.631], [-4.968, 1.927, 18.634], [-12.437, 2.182, 20.528], [-8.891, 4.252, 20.592], [-3.832, 0.179, 20.594], [-2.48, 5.536, 20.58], [-9.546, 1.503, 20.544], [-5.97, 3.545, 20.599], [-3.046, 2.765, 20.569], [-11.67, 4.788, 20.519], [-6.629, 0.762, 20.554]]}}, {"contact_face": "(110)", "contact_strains_percent": [2.4, -4.2], "area_angstrom2": 74.5, "formula": "Al43Ga64O107Ti18", "electron_barrier_eV": -0.08, "hole_barrier_eV": 4.27, "interface_energy_J_per_m2": -1.72, "rough_electron_barriers_at_the_semiconductors_upper_and_lower_faces_from_the_field_in_its_middle_eV": [0.09, -0.26], "k_mesh": [4, 2, 1], "largest_force_eV_per_angstrom": 0.058, "relaxation_settled": true, "thickest_mixed_layer_angstrom": 0.8, "contact_atoms": 61, "contact_atoms_over_3.6_angstrom_from_the_semiconductors": 34, "structure_from_the_learned_potential": {"lattice_angstrom": [[-6.077, 0.0, 0.0], [0.0, -12.256, 0.0], [0.142, -0.576, 37.399]], "species": ["Al", "Al", "Al", "Ti", "Ti", "Ti", "Al", "Al", "Al", "Ti", "Ti", "Ti", "Al", "O", "O", "Al", "Al", "Al", "Al", "Al", "O", "O", "O", "O", "O", "O", "O", "O", "Ga", "Ga", "O", "Ga", "O", "O", "O", "Ga", "Ga", "Ga", "Ga", "Ga", "O", "O", "O", "O", "O", "O", "O", "O", "Ga", "Ga", "Ga", "Ga", "O", "O", "O", "O", "Ga", "Ga", "Ga", "Ga", "O", "O", "O", "O", "O", "O", "O", "O", "Ga", "Ga", "Ga", "Ga", "O", "O", "O", "O", "Ga", "Ga", "Ga", "Ga", "O", "O", "O", "O", "O", "O", "O", "O", "Ga", "Ga", "Ga", "Ga", "O", "O", "O", "O", "Ga", "Ga", "Ga", "Ga", "O", "O", "O", "O", "O", "O", "O", "O", "Ga", "Ga", "Ga", "Ga", "O", "O", "O", "O", "Ga", "Ga", "Ga", "Ga", "O", "O", "O", "O", "O", "O", "O", "O", "Ga", "Ga", "Ga", "Ga", "O", "O", "O", "O", "Ga", "Ga", "Ga", "Ga", "O", "O", "O", "O", "O", "O", "O", "O", "Ga", "Ga", "Ga", "Ga", "O", "O", "O", "O", "Ga", "Ga", "Ga", "Ga", "O", "O", "O", "O", "O", "O", "O", "O", "Ga", "Ga", "Ga", "Ga", "O", "O", "Ga", "O", "O", "Ga", "Ga", "Ga", "O", "O", "O", "O", "O", "O", "O", "O", "Al", "Al", "Al", "Al", "Al", "O", "Al", "Al", "Al", "Al", "Al", "Ti", "Ti", "Ti", "Al", "Al", "Al", "Ti", "Ti", "Ti", "Al", "Al", "Al", "Al", "Al", "Al", "Al", "Al", "Al", "Ti", "Ti", "Ti", "Al", "Al", "Al", "Ti", "Ti", "Ti", "Al", "Al", "Al", "Al", "Al", "Al"], "cartesian_positions_angstrom": [[-1.535, -7.511, -15.701], [-1.549, -3.45, -15.681], [-1.529, -11.678, -15.591], [-5.789, -9.638, -15.026], [-5.736, -1.372, -15.011], [-5.813, -5.55, -14.975], [-4.116, -3.524, -14.556], [-4.085, -7.515, -14.484], [-3.827, -11.668, -14.363], [-2.293, -5.456, -14.04], [-2.084, -9.24, -13.819], [-2.414, -1.714, -13.746], [-0.374, -3.491, -13.238], [-0.302, -10.312, -12.896], [-3.13, -10.695, -12.741], [-1.482, -11.702, -12.574], [-0.383, -6.676, -12.401], [-4.787, -1.14, -12.325], [-3.2, -7.245, -12.048], [-4.8, -10.3, -12.006], [-3.201, -1.922, -11.892], [-1.588, -8.14, -11.874], [-5.992, -2.384, -11.801], [-4.435, -8.526, -11.601], [-4.744, -11.977, -11.072], [-1.503, -12.038, -10.802], [-0.039, -6.145, -10.719], [-3.12, -6.182, -10.644], [-3.054, -2.794, -10.265], [-1.437, -8.914, -10.16], [-5.966, -9.941, -10.073], [-0.027, -2.917, -10.038], [-1.585, -3.86, -10.025], [-4.531, -3.844, -9.946], [-2.954, -9.96, -9.89], [-4.452, -8.916, -9.756], [-0.02, -11.862, -9.573], [-2.964, -11.848, -9.551], [-4.608, -5.698, -9.533], [-1.566, -5.749, -9.526], [-3.067, -1.437, -8.966], [-6.066, -1.457, -8.903], [-1.506, -7.628, -8.828], [-4.58, -7.511, -8.693], [-4.549, -11.638, -8.257], [-0.031, -5.489, -8.16], [-1.491, -11.659, -8.158], [-3.021, -5.521, -8.122], [-4.546, -1.294, -7.455], [-1.502, -1.271, -7.403], [-0.018, -7.389, -7.373], [-3.049, -7.371, -7.347], [-6.067, -9.35, -7.232], [-1.51, -3.18, -7.222], [-3.067, -9.329, -7.188], [-4.556, -3.198, -7.203], [-3.029, -4.168, -6.821], [-1.529, -10.3, -6.82], [-4.566, -10.357, -6.814], [0.001, -4.174, -6.807], [-4.578, -7.013, -6.243], [-3.04, -0.927, -6.311], [-1.521, -7.052, -6.266], [0.026, -0.92, -6.299], [-4.56, -10.793, -5.061], [-3.034, -4.625, -5.065], [-1.521, -10.767, -5.068], [-0.004, -4.635, -5.059], [-4.557, -7.505, -4.484], [-3.038, -1.377, -4.484], [-1.519, -7.505, -4.484], [0.0, -1.377, -4.484], [-4.557, -2.371, -4.196], [-3.038, -8.498, -4.196], [-1.519, -2.371, -4.196], [0.0, -8.498, -4.196], [-4.557, -4.28, -3.866], [-3.038, -10.408, -3.866], [-1.519, -4.28, -3.866], [0.0, -10.408, -3.866], [-4.557, -6.171, -3.178], [-3.038, -0.043, -3.178], [-1.519, -6.171, -3.178], [0.0, -0.043, -3.178], [-4.557, -10.242, -2.462], [-3.038, -4.115, -2.462], [-1.519, -10.242, -2.462], [0.0, -4.115, -2.462], [-4.557, -12.133, -1.775], [-3.038, -6.005, -1.775], [-1.519, -12.133, -1.775], [0.0, -6.005, -1.775], [-4.557, -1.787, -1.445], [-3.038, -7.915, -1.445], [-1.519, -1.787, -1.445], [0.0, -7.915, -1.445], [-4.557, -8.908, -1.156], [-3.038, -2.78, -1.156], [-1.519, -8.908, -1.156], [0.0, -2.78, -1.156], [-4.557, -5.652, -0.616], [-3.038, -11.78, -0.616], [-1.519, -5.652, -0.616], [0.0, -11.78, -0.616], [-4.557, -9.376, 0.616], [-3.038, -3.248, 0.616], [-1.519, -9.376, 0.616], [0.0, -3.248, 0.616], [-4.557, -6.119, 1.156], [-3.038, -12.247, 1.156], [-1.519, -6.119, 1.156], [0.0, -12.247, 1.156], [-4.557, -0.985, 1.445], [-3.038, -7.113, 1.445], [-1.519, -0.985, 1.445], [0.0, -7.113, 1.445], [-4.557, -2.894, 1.775], [-3.038, -9.022, 1.775], [-1.519, -2.894, 1.775], [0.0, -9.022, 1.775], [-4.557, -4.785, 2.462], [-3.038, -10.913, 2.462], [-1.519, -4.785, 2.462], [0.0, -10.913, 2.462], [-4.557, -8.857, 3.178], [-3.038, -2.729, 3.178], [-1.519, -8.857, 3.178], [0.0, -2.729, 3.178], [-4.557, -10.747, 3.866], [-3.038, -4.619, 3.866], [-1.519, -10.747, 3.866], [0.0, -4.619, 3.866], [-4.557, -0.401, 4.196], [-3.038, -6.529, 4.196], [-1.519, -0.401, 4.196], [0.0, -6.529, 4.196], [-4.557, -7.522, 4.484], [-3.038, -1.394, 4.484], [-1.519, -7.522, 4.484], [0.0, -1.394, 4.484], [-4.558, -4.254, 5.055], [-3.038, -10.378, 5.041], [-1.518, -4.253, 5.055], [-0.0, -10.388, 5.04], [-4.546, -7.972, 6.264], [-3.04, -1.878, 6.273], [-1.525, -7.962, 6.272], [-0.003, -1.867, 6.286], [-3.039, -10.862, 6.784], [-0.0, -10.859, 6.792], [-1.512, -4.687, 6.822], [-4.558, -4.689, 6.822], [-4.557, -11.849, 7.161], [0.002, -5.685, 7.179], [-1.522, -11.842, 7.168], [-3.035, -5.663, 7.204], [-3.037, -7.588, 7.387], [-6.069, -7.612, 7.379], [-4.56, -1.519, 7.414], [-1.523, -1.515, 7.421], [-0.0, -9.499, 8.074], [-3.028, -9.529, 8.125], [-4.562, -3.392, 8.2], [-1.524, -3.396, 8.206], [-4.531, -7.436, 8.79], [-3.038, -1.323, 8.811], [-1.525, -7.423, 8.825], [-0.036, -1.329, 8.885], [-1.518, -9.33, 9.468], [-4.518, -9.322, 9.468], [-3.07, -3.173, 9.588], [-0.028, -3.181, 9.636], [-4.583, -11.202, 9.907], [-1.497, -11.202, 9.958], [-3.04, -12.153, 9.966], [-6.048, -5.108, 10.002], [-3.033, -5.092, 10.102], [-1.504, -6.08, 10.077], [-4.531, -6.121, 10.086], [-0.001, -12.222, 10.133], [-6.06, -9.009, 10.556], [-2.993, -8.974, 10.707], [-4.582, -2.738, 10.77], [-1.592, -2.962, 10.834], [-3.079, -0.562, 11.683], [-4.505, -7.03, 11.732], [-1.418, -6.955, 11.876], [-0.024, -0.679, 11.903], [-5.991, -8.064, 11.976], [-4.474, -1.658, 12.185], [-3.031, -8.058, 12.238], [-1.729, -3.292, 12.588], [-1.675, -0.52, 12.806], [-0.346, -4.434, 12.821], [-1.016, -5.986, 13.535], [-0.741, -10.078, 13.648], [-5.127, -4.034, 14.112], [-5.051, 0.039, 14.36], [-5.103, -8.162, 14.408], [-3.251, -2.062, 14.715], [-3.254, -10.141, 14.831], [-3.321, -6.077, 14.981], [-1.543, -8.136, 15.45], [-1.523, -12.214, 15.438], [-1.548, -4.035, 15.474], [-5.887, -6.093, 16.091], [-5.874, -1.998, 16.099], [-5.84, -10.185, 16.186], [-4.025, -4.025, 16.655], [-3.98, -8.143, 16.754], [-3.973, -12.223, 16.727], [-2.124, -6.079, 17.369], [-2.136, -10.189, 17.358], [-2.146, -1.994, 17.299], [-0.24, -4.033, 17.978], [-0.244, -8.127, 18.002], [-0.223, -12.233, 18.014], [-4.457, -6.088, 18.61], [-4.428, -10.188, 18.713], [-4.442, -1.99, 18.648], [-2.728, -4.036, 19.195], [-2.713, -8.128, 19.239], [-2.694, -12.222, 19.278], [-0.991, -6.076, 19.817], [-0.968, -10.176, 19.817], [-0.967, -2.011, 19.796], [-5.202, -4.04, 20.432], [-5.186, -8.135, 20.446], [-5.176, -12.226, 20.503], [-3.364, -6.08, 21.039], [-3.269, -10.185, 21.185], [-3.281, -2.015, 21.101]]}, "structure_relaxed_in_r2scan": {"lattice_angstrom": [[-6.077, 0.0, 0.0], [0.0, -12.256, 0.0], [0.091, -0.628, 37.466]], "species": ["Al", "Al", "Al", "Ti", "Ti", "Ti", "Al", "Al", "Al", "Ti", "Ti", "Ti", "Al", "O", "O", "Al", "Al", "Al", "Al", "Al", "O", "O", "O", "O", "O", "O", "O", "O", "Ga", "Ga", "O", "Ga", "O", "O", "O", "Ga", "Ga", "Ga", "Ga", "Ga", "O", "O", "O", "O", "O", "O", "O", "O", "Ga", "Ga", "Ga", "Ga", "O", "O", "O", "O", "Ga", "Ga", "Ga", "Ga", "O", "O", "O", "O", "O", "O", "O", "O", "Ga", "Ga", "Ga", "Ga", "O", "O", "O", "O", "Ga", "Ga", "Ga", "Ga", "O", "O", "O", "O", "O", "O", "O", "O", "Ga", "Ga", "Ga", "Ga", "O", "O", "O", "O", "Ga", "Ga", "Ga", "Ga", "O", "O", "O", "O", "O", "O", "O", "O", "Ga", "Ga", "Ga", "Ga", "O", "O", "O", "O", "Ga", "Ga", "Ga", "Ga", "O", "O", "O", "O", "O", "O", "O", "O", "Ga", "Ga", "Ga", "Ga", "O", "O", "O", "O", "Ga", "Ga", "Ga", "Ga", "O", "O", "O", "O", "O", "O", "O", "O", "Ga", "Ga", "Ga", "Ga", "O", "O", "O", "O", "Ga", "Ga", "Ga", "Ga", "O", "O", "O", "O", "O", "O", "O", "O", "Ga", "Ga", "Ga", "Ga", "O", "O", "Ga", "O", "O", "Ga", "Ga", "Ga", "O", "O", "O", "O", "O", "O", "O", "O", "Al", "Al", "Al", "Al", "Al", "O", "Al", "Al", "Al", "Al", "Al", "Ti", "Ti", "Ti", "Al", "Al", "Al", "Ti", "Ti", "Ti", "Al", "Al", "Al", "Al", "Al", "Al", "Al", "Al", "Al", "Ti", "Ti", "Ti", "Al", "Al", "Al", "Ti", "Ti", "Ti", "Al", "Al", "Al", "Al", "Al", "Al"], "cartesian_positions_angstrom": [[-1.486, -7.458, -15.703], [-1.484, -3.386, -15.663], [-1.474, -11.575, -15.681], [-5.684, -9.645, -15.045], [-5.695, -1.189, -14.904], [-5.736, -5.579, -14.913], [-4.158, -3.454, -14.555], [-4.0, -7.537, -14.504], [-3.755, -11.597, -14.459], [-2.31, -5.368, -14.021], [-2.007, -9.278, -13.843], [-2.438, -1.727, -13.674], [-0.38, -3.476, -13.22], [-0.267, -10.214, -12.843], [-2.906, -10.839, -12.757], [-1.258, -11.711, -12.581], [-0.478, -6.592, -12.396], [-4.84, -1.113, -12.307], [-3.182, -7.223, -12.076], [-4.61, -10.249, -12.351], [-3.217, -1.847, -11.841], [-1.578, -8.117, -11.817], [-5.975, -2.411, -11.739], [-4.363, -8.595, -11.601], [-4.665, -11.892, -11.015], [-1.436, -12.035, -10.791], [-0.079, -6.141, -10.68], [-3.163, -6.226, -10.598], [-3.077, -2.8, -10.269], [-1.472, -8.908, -10.134], [-6.054, -9.899, -9.807], [-0.039, -2.928, -10.005], [-1.612, -3.853, -9.95], [-4.537, -3.85, -9.865], [-2.956, -9.956, -9.771], [-4.495, -8.962, -9.806], [-0.008, -11.81, -9.555], [-2.996, -11.86, -9.688], [-4.644, -5.726, -9.537], [-1.608, -5.753, -9.53], [-3.074, -1.422, -8.957], [-6.066, -1.454, -8.866], [-1.535, -7.616, -8.768], [-4.595, -7.563, -8.678], [-4.568, -11.649, -8.192], [-0.035, -5.498, -8.122], [-1.507, -11.675, -8.128], [-3.038, -5.525, -8.085], [-4.551, -1.27, -7.463], [-1.508, -1.251, -7.424], [-0.029, -7.397, -7.374], [-3.055, -7.379, -7.362], [-6.087, -9.332, -7.07], [-1.514, -3.166, -7.157], [-3.071, -9.322, -7.07], [-4.559, -3.176, -7.129], [-3.034, -4.164, -6.823], [-1.542, -10.328, -6.823], [-4.577, -10.356, -6.804], [0.0, -4.171, -6.807], [-4.581, -7.002, -6.225], [-3.042, -0.933, -6.287], [-1.53, -7.026, -6.237], [0.017, -0.922, -6.271], [-4.56, -10.789, -5.024], [-3.035, -4.609, -5.037], [-1.525, -10.772, -5.033], [-0.003, -4.618, -5.032], [-4.557, -7.505, -4.484], [-3.038, -1.377, -4.484], [-1.519, -7.505, -4.484], [0.0, -1.377, -4.484], [-4.557, -2.371, -4.196], [-3.038, -8.498, -4.196], [-1.519, -2.371, -4.196], [0.0, -8.498, -4.196], [-4.557, -4.28, -3.866], [-3.038, -10.408, -3.866], [-1.519, -4.28, -3.866], [0.0, -10.408, -3.866], [-4.557, -6.171, -3.178], [-3.038, -0.043, -3.178], [-1.519, -6.171, -3.178], [0.0, -0.043, -3.178], [-4.557, -10.242, -2.462], [-3.038, -4.115, -2.462], [-1.519, -10.242, -2.462], [0.0, -4.115, -2.462], [-4.557, -12.133, -1.775], [-3.038, -6.005, -1.775], [-1.519, -12.133, -1.775], [0.0, -6.005, -1.775], [-4.557, -1.787, -1.445], [-3.038, -7.915, -1.445], [-1.519, -1.787, -1.445], [0.0, -7.915, -1.445], [-4.557, -8.908, -1.156], [-3.038, -2.78, -1.156], [-1.519, -8.908, -1.156], [0.0, -2.78, -1.156], [-4.557, -5.652, -0.616], [-3.038, -11.78, -0.616], [-1.519, -5.652, -0.616], [0.0, -11.78, -0.616], [-4.557, -9.376, 0.616], [-3.038, -3.248, 0.616], [-1.519, -9.376, 0.616], [0.0, -3.248, 0.616], [-4.557, -6.119, 1.156], [-3.038, -12.247, 1.156], [-1.519, -6.119, 1.156], [0.0, -12.247, 1.156], [-4.557, -0.985, 1.445], [-3.038, -7.113, 1.445], [-1.519, -0.985, 1.445], [0.0, -7.113, 1.445], [-4.557, -2.894, 1.775], [-3.038, -9.022, 1.775], [-1.519, -2.894, 1.775], [0.0, -9.022, 1.775], [-4.557, -4.785, 2.462], [-3.038, -10.913, 2.462], [-1.519, -4.785, 2.462], [0.0, -10.913, 2.462], [-4.557, -8.857, 3.178], [-3.038, -2.729, 3.178], [-1.519, -8.857, 3.178], [0.0, -2.729, 3.178], [-4.557, -10.747, 3.866], [-3.038, -4.619, 3.866], [-1.519, -10.747, 3.866], [0.0, -4.619, 3.866], [-4.557, -0.401, 4.196], [-3.038, -6.529, 4.196], [-1.519, -0.401, 4.196], [0.0, -6.529, 4.196], [-4.557, -7.522, 4.484], [-3.038, -1.394, 4.484], [-1.519, -7.522, 4.484], [0.0, -1.394, 4.484], [-4.558, -4.268, 5.029], [-3.039, -10.395, 5.019], [-1.517, -4.267, 5.03], [0.0, -10.402, 5.018], [-4.544, -7.984, 6.242], [-3.039, -1.89, 6.25], [-1.521, -7.974, 6.25], [-0.001, -1.881, 6.262], [-3.04, -10.872, 6.786], [-0.002, -10.87, 6.794], [-1.511, -4.695, 6.822], [-4.555, -4.696, 6.821], [-4.558, -11.87, 7.092], [0.005, -5.702, 7.1], [-1.522, -11.865, 7.088], [-3.033, -5.686, 7.118], [-3.032, -7.603, 7.395], [-6.066, -7.624, 7.391], [-4.561, -1.54, 7.431], [-1.521, -1.534, 7.432], [-0.0, -9.504, 8.044], [-3.026, -9.53, 8.091], [-4.55, -3.401, 8.17], [-1.526, -3.403, 8.177], [-4.531, -7.439, 8.756], [-3.032, -1.326, 8.782], [-1.519, -7.422, 8.791], [-0.033, -1.343, 8.851], [-1.507, -9.333, 9.473], [-4.506, -9.326, 9.481], [-3.071, -3.195, 9.595], [-0.036, -3.194, 9.683], [-4.588, -11.218, 9.836], [-1.484, -11.216, 9.853], [-3.035, -12.154, 9.967], [-6.043, -5.133, 9.932], [-3.035, -5.129, 10.011], [-1.498, -6.104, 10.11], [-4.535, -6.147, 10.108], [-0.001, -12.24, 10.14], [-6.047, -8.985, 10.528], [-2.986, -8.983, 10.67], [-4.568, -2.743, 10.739], [-1.602, -3.033, 10.828], [-3.062, -0.564, 11.648], [-4.496, -7.087, 11.701], [-1.412, -6.971, 11.839], [-0.045, -0.767, 11.835], [-5.993, -8.108, 12.017], [-4.442, -1.675, 12.211], [-3.015, -8.113, 12.264], [-1.786, -3.36, 12.628], [-1.666, -0.596, 12.817], [-0.341, -4.458, 12.792], [-0.988, -5.984, 13.59], [-0.76, -10.094, 13.672], [-5.173, -4.018, 14.136], [-5.047, 0.058, 14.385], [-5.152, -8.143, 14.438], [-3.256, -2.088, 14.701], [-3.282, -10.074, 14.848], [-3.337, -6.047, 14.971], [-1.55, -8.108, 15.455], [-1.536, -12.193, 15.412], [-1.545, -4.03, 15.527], [-5.881, -6.062, 16.112], [-5.892, -1.966, 16.088], [-5.859, -10.182, 16.216], [-4.032, -3.996, 16.682], [-3.97, -8.124, 16.775], [-3.985, -12.206, 16.745], [-2.117, -6.057, 17.4], [-2.146, -10.172, 17.37], [-2.151, -1.981, 17.315], [-0.246, -4.014, 18.014], [-0.243, -8.111, 18.037], [-0.246, -12.229, 18.029], [-4.449, -6.067, 18.627], [-4.431, -10.17, 18.729], [-4.44, -1.976, 18.67], [-2.729, -4.024, 19.239], [-2.706, -8.109, 19.268], [-2.697, -12.216, 19.285], [-0.988, -6.056, 19.867], [-0.964, -10.152, 19.832], [-0.984, -2.008, 19.842], [-5.212, -4.007, 20.486], [-5.18, -8.136, 20.507], [-5.168, -12.22, 20.511], [-3.377, -6.071, 21.075], [-3.246, -10.18, 21.188], [-3.3, -2.02, 21.153]]}}], "notes_on_the_results": {"notes": ["in cells 2, 3 and 4 one or more of the contact's atoms have at least four O neighbours, as in their oxide, which the mixed layer's thickness can miss; the barrier is that of this reacted interface", "in cells 1, 2, 3 and 4 the two interfaces together hold much more O than the semiconductor's formula gives, as the search could add and remove atoms; a real contact with less O to draw on could have another barrier", "at electron barriers under 0.31 eV the Fermi level is inside r²SCAN's own conduction band, whose electrons may hold the barrier up", "in 1 of its 4 cells the two crystals have mixed, so the interface isn't abrupt: the barrier there is that of the mixed layer found, and not of the contact's own crystal and face, and the interface energy includes the heat of that reaction, as far as this thin cell and short search let it go", "the search could add or remove atoms at the chemical potentials given, as if from a reservoir, and the interface energy includes what that gained; had the two crystals been their only source, with pure elements left over, the same cells would give 0.37 J/m², or less if those elements reacted in turn", "the valence edge is the highest level on the k-mesh, without spin–orbit coupling, so the gap and the hole barrier may be a little over this method's converged values"]}, "run_times": ["structure search with the learned potential PET-MAD, 4 runs (172 to 232 atoms): 634 to 1,295 s each on 16 vCPUs (AMD EPYC, Intel Xeon).", "r²SCAN relaxation, 4 runs (172 to 232 atoms): 124 to 477 s each on 16 vCPUs (AMD EPYC, Intel Xeon).", "r²SCAN single point (180 atoms): 1,528 s on 16 vCPUs (Intel Xeon).", "r²SCAN single point, 3 runs (172 to 232 atoms): 217 to 419 s each on 16 vCPUs (AMD EPYC, Intel Xeon)."]}